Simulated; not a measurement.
{"formula": "Fr2BrCl7", "space_group": "I4/mmm", "property": "spin–orbit splittings at the band edges", "method": {"name": "r²SCAN with spin–orbit coupling", "program": "dft", "known_error": "In our tests on 11 semiconductors with no atom heavier than tellurium, r²SCAN's split-off energies were typically 5% under the measured ones (in Carrier and Wei, arXiv:cond-mat/0403409), while its gaps are usually too narrow, and its spin splittings have had only one test against measurement (Sakano et al., arXiv:1205.3005)."}, "notes": ["The bands, and so the gap, were made self-consistent with spin–orbit coupling, with no atom moved.", "The crystal has an inversion, which with time reversal keeps every level twofold, so no band's spins are split.", "Coordinates of k are in the reciprocal axes of the conventional cell.", "The remaining notes are on the crystal's structure and ground state.", "Nearly all the compounds of Fr from which the hull is built are copies of like elements' compounds, so a missing competing phase is likelier than usual.", "DFT overbinds the Cl₃⁻ ion. In our test of the free ion, Cl⁻ and Cl₂ bind by 1.07 eV in CCSD(T), but by 1.50 in r²SCAN and 1.29 in HSE06. So a crystal that holds it can seem more stable than it is, by about that difference for each ion. In our tests on three salts of Br₃⁻ and I₃⁻, which are measured from the solid halogens, r²SCAN and HSE06 differed by under 0.1 eV, against 0.6 to 0.7 for those of F₃⁻.", "The gap of a halide in r²SCAN+rVV10 is typically 25 to 35% too narrow, by our tests."], "structure": {"cell": {"a": 7.676, "c": 10.927}, "sites": [["Fr", "4d", 0, 0.5, 0.25], ["Br", "2a", 0, 0, 0], ["Cl", "2b", 0, 0, 0.5], ["Cl", "4e", 0, 0, 0.2908], ["Cl", "8h", 0.2208, 0.2208, 0]], "relaxed_in": "r²SCAN+rVV10", "starting_structure": "a guess, made by putting other elements into another crystal's structure, with its cell estimated from like compounds, by learned potentials and a fit to DFT's volumes"}, "values": {"r²SCAN_gap_without_the_coupling_eV": 2.2, "r²SCAN_gap_with_the_coupling_eV": 2.14, "valence_top_at": "zone-boundary point k = (0.5, 0, 0.5)", "conduction_bottom_at": "near k = (0.51, 0, 0.01)", "valence_spin_splitting_meV": 0, "valence_spin_splitting_coefficient_α_eV_Å": 0, "conduction_spin_splitting_meV": 0, "conduction_spin_splitting_coefficient_α_eV_Å": 0}, "ground_state": {"method": "r²SCAN+rVV10", "program": "dft", "energy_above_hull_meV_per_atom": 40, "magnetic_order": "none"}, "notes_on_the_results": {"notes": ["Without the coupling, the valence edge at the zone-boundary point k = (0.5, 0, 0.5) has three levels within 180 meV. With it, the second pair of levels there lies 150 meV lower than the first, and the third 188 meV lower. The closest fit to one threefold level has a split-off energy of 24 meV. That doesn't count as a value, since unrelated levels can fit so small an energy by chance.", "Without the coupling, the conduction edge isn't a threefold level that lies clear of the other bands, so it gets no split-off energy."]}, "run_times": {"this_property": ["r²SCAN single point, 2 runs (10 atoms): 12 s (3×3×3 k-mesh) and 21 s (5×5×5 k-mesh) on 4 vCPUs (Intel Xeon).", "r²SCAN single point with band energies, 4 runs (10 atoms, 3×3×3 k-mesh): from 17 s (bands at 17 k-points) to 30 s (bands at 44 k-points) on 4 vCPUs (Intel Xeon), summing to 98 s.", "r²SCAN+SOC single point with band energies (10 atoms, 3×3×3 k-mesh, with a search for the band edges over many further k-points): 2.6 min on 16 vCPUs (Intel Xeon).", "Together these used 50 vCPU-minutes."]}}